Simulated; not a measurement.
{"formula": "KTlZrBr6", "space_group": "P-31c", "property": "orbital make-up of the electronic states", "method": {"name": "r²SCAN+rVV10, with Löwdin's projections of the states", "program": "our DFT code", "known_error": "In our tests on 61 crystals, our DFT code and VASP agreed within 0.05 eV on a centre and 1 point on a share nine times in ten, but another choice of orbitals often changes a share by 10 to 60% of itself, and typically moves a centre by 0.1 eV, or by 0.3 for an early metal's d and 0.7 for a metal's p."}, "notes": ["Our DFT code projects the states on free atoms' orbitals, made orthogonal by Löwdin's method, and our own script averages over energy, so counts and shares are approximate.", "A shell's centre is the mean energy of the middle 80% of its filled states, over all its element's atoms, and its marks are the means around their 10% and 90% points. Its count includes its share of the bonds, so a formally empty shell has one too.", "Energies are from the valence-band top, and states are counted down to −17 eV. A shell may have gaps between its marks, so its centre is a mean and needn't be a level. Weight in a distant band can pull a mark far out, and the centre too.", "The shares of the highest filled and the lowest empty state are means over any states that are degenerate with them. Those within 0.3 eV can differ, since a flatter band nearby can outweigh that state.", "The rest of the states lies in shells that aren't named, such as most elements' outer s, or in no orbital, as between the atoms. Most metals' empty p shells aren't projected on, so their neighbours' counts and shares take in part of that weight.", "These states are calculated without spin–orbit coupling, which would split Br 4p and Tl 6p.", "The remaining notes are on the crystal's structure and ground state.", "The gap of a halide in r²SCAN+rVV10 is typically 25 to 35% too narrow, by our tests."], "values": {"filled_shells": {"K 3p": {"electrons_per_atom": 6.0, "centre_eV": -12.2, "lower_mark_eV": -12.3, "upper_mark_eV": -12.2}, "Tl 6s": {"electrons_per_atom": 2.0, "centre_eV": -3.02, "lower_mark_eV": -4.2, "upper_mark_eV": -0.1}, "Tl 6p": {"electrons_per_atom": 0.8, "centre_eV": null, "lower_mark_eV": null, "upper_mark_eV": -0.9}, "Zr 4d": {"electrons_per_atom": 2.5, "centre_eV": null, "lower_mark_eV": null, "upper_mark_eV": -1.4}, "Br 4p": {"electrons_per_atom": 5.4, "centre_eV": -1.52, "lower_mark_eV": -2.8, "upper_mark_eV": -0.4}}, "shares_within_0.3_eV_of_the_valence_band_top_percent": {"Br 4p": 81, "Tl 6s": 15, "Zr 4d": 3, "the rest": 1}, "shares_within_0.3_eV_of_the_conduction_band_bottom_percent": {"Zr 4d": 78, "Br 4p": 16, "Tl 6p": 2, "the rest": 4}, "shares_of_the_highest_filled_state_percent": {"Br 4p": 72, "Tl 6s": 24, "Zr 4d": 4, "the rest": 1}, "shares_of_the_lowest_empty_state_percent": {"Zr 4d": 80, "Br 4p": 13, "Tl 6p": 4, "the rest": 3}}, "structure": {"cell": {"a": 7.843, "c": 12.191}, "sites": [["K", "2b", 0, 0, 0], ["Tl", "2c", "1/3", "2/3", 0.25], ["Zr", "2d", "2/3", "1/3", 0.25], ["Br", "12i", 0.0605, 0.3914, 0.6251]], "relaxed_in": "r²SCAN+rVV10", "starting_structure": "a calculated one from the Alexandria database"}, "ground_state": {"method": "r²SCAN+rVV10", "program": "our DFT code", "energy_above_hull_meV_per_atom": 59, "magnetic_order": "none"}, "notes_on_the_results": {"notes": ["Part of Tl 6p lies far down, among the s bands, which pull its lower mark down to −13.8 eV, and can pull its centre too, which comes out at −3.99 eV, so neither is given as a value.", "Part of Zr 4d lies far down, among the s bands, which pull its lower mark down to −9.6 eV, and can pull its centre too, which comes out at −2.70 eV, so neither is given as a value.", "The highest energy at which K 3p holds most of the states is −12.16 eV, and the next band begins 2.60 eV above that."]}, "run_times": {"this_property": ["Our DFT code, r²SCAN+rVV10 single point with density of states (18 atoms, 48 k-points, 320-point k-mesh for the density of states): 36 s on 16 vCPUs (Intel Xeon)."]}}